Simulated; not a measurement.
{"formula": "C7H7BrOS", "space_group": "P2_12_12_1", "property": "effective masses", "method": {"name": "r²SCAN+rVV10 without spin–orbit coupling or phonons, as the bare bands' conductivity masses, averaged over each edge's carriers at 300 K", "program": "The DFT code and BoltzTraP2 26.3.1"}, "notes": ["A carrier's mass is the harmonic mean over directions.", "The distance to the next band is the least at one k-point, among the states within 0.1 eV of the edge.", "Coordinates of k are in the reciprocal axes of the conventional cell.", "The remaining notes are on the crystal's structure and ground state.", "In a crystal of molecules, the gap in r²SCAN+rVV10 was typically 35 to 45% narrower than by G₀W₀ in our tests."], "caution": "Some of these results are doubtful; see the notes after them.", "values": {"electron_mass_mₑ": 4.1, "electron_masses_by_direction_mₑ": {"along a": 3.2, "along c": 3.4, "along b": 7.7}, "electron_density_of_states_mass_mₑ": 4.6, "effective_density_of_conduction_states_at_300_K_per_cm3": 2.5e+20, "conduction_bottom_at": "near k = (0.1, 0, 0)", "distance_to_the_next_conduction_band_eV": 0.0, "hole_mass_mₑ": 11, "hole_masses_by_direction_mₑ": {"along c": 5.3, "along a": 19, "along b": 25}, "hole_density_of_states_mass_mₑ": 14, "effective_density_of_valence_states_at_300_K_per_cm3": 1.3e+21, "valence_top_at": "zone-boundary point k = (0.5, 0, 0.5)", "distance_to_the_next_valence_band_eV": 0.0}, "structure": {"cell": {"a": 8.505, "b": 9.396, "c": 9.982}, "sites": [["C", "4a", 0.0238, 0.1309, 0.4928], ["C", "4a", 0.0403, 0.1437, 0.3552], ["C", "4a", 0.0687, 0.2437, 0.5745], ["C", "4a", 0.1023, 0.2684, 0.3023], ["C", "4a", 0.1275, 0.3693, 0.5214], ["C", "4a", 0.1465, 0.3819, 0.3831], ["C", "4a", 0.1897, 0.0931, 0.7785], ["H", "4a", 0.0235, 0.5337, 0.9644], ["H", "4a", 0.0052, 0.0576, 0.2898], ["H", "4a", 0.161, 0.4558, 0.5874], ["H", "4a", 0.1551, -0.0018, 0.723], ["H", "4a", 0.198, 0.4776, 0.3411], ["H", "4a", 0.192, 0.0708, 0.8857], ["H", "4a", 0.1976, 0.8652, 0.2444], ["O", "4a", 0.1054, 0.3628, 0.8127], ["S", "4a", 0.0425, 0.2281, 0.7519], ["Br", "4a", 0.1222, 0.2834, 0.1129]], "relaxed_in": "r²SCAN+rVV10", "starting_structure": "a measured one from the Crystallography Open Database"}, "ground_state": {"method": "r²SCAN+rVV10", "program": "dft", "energy_above_hull_meV_per_atom": 234, "magnetic_order": "none"}, "notes_on_the_results": {"notes": ["Two bands meet at the valence top, to within 5 meV.", "HSE06 puts the conduction bottom at Γ, so the electrons' masses may differ from these.", "HSE06 puts the valence top at zone-boundary point k = (0, 0.5, 0.5), so the holes' masses may differ from these.", "The remaining notes are on the crystal's structure and ground state.", "Its volume ends 7% smaller than in the measured structure from which it began. The calculation leaves out thermal and zero-point expansion."], "on_the_method": {"known_error": "We have no test on crystals of molecules or on bands as narrow as its electrons' and holes', whose masses depend strongly on the functional, and whose real carriers often hop as small polarons."}}, "run_times": {"this_property": ["r²SCAN+rVV10 single point with band energies, 7 runs (68 atoms, 3×3×3 k-mesh): from 22 s (bands at 2 k-points) to 4.5 min (bands at 320 k-points) on 16 vCPUs, summing to 14 min.", "BoltzTraP2, band interpolation and Boltzmann transport (68 atoms, 10 bands, 372 irreducible k-points): 9 s on 4 vCPUs (AMD EPYC).", "Together these used 3.7 vCPU-hours."]}}